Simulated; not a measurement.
{"title": "The residual resistivity of TiAl (L10) with a long-range order of 0.90", "composition, at.%": {"Ti": 50.0, "Al": 50.0}, "the perfect crystal": "TiAl (L10), P4/mmm (123)", "series": ["The residual resistivity of TiAl (L10) as it loses its order", "The residual resistivity of aluminides with a long-range order of about 0.9"], "method": "The Kubo–Greenwood formula, summed by our own script on the levels and velocities of plane-wave PAW DFT in VASP 6.6.1, in r²SCAN, PBEsol and LDA, all on structures that PBEsol relaxed at 400 eV on 2×2×2 k-points. Each method has one self-consistent run on each cell, on 8 other inequivalent k-points, at 400 eV, with a Gaussian smearing of 0.1 eV and the PBE PAW datasets Al and Ti_pv. The runs have no spin, and no moments were tried. A periodic cell conducts perfectly by itself, so each one's conductivity, as a mean over directions, was summed with an added scattering rate η of 0.1 to 0.5 eV (a Lorentzian's half width), and fitted to 1/(ρ + aη) + cη. The result is the cells' mean ρ, and the extrapolation is our own. The atoms are at rest, so it leaves out phonons, as well as grain boundaries, surfaces, spin–orbit coupling and localisation beyond the cell.", "structures found by": "Three supercells of different shapes each had 102 Ti and 102 Al sites. In each, 5 random atoms of each element swapped places. The long-range order is 1 less the shares of each element's sites that hold the other, so that 0 is random. Each cell was shaken and relaxed on the learned potential PET-MAD, and PBEsol then relaxed its atoms and its cell. The disorder is frozen in, and wasn't annealed. We didn't calculate whether the crystal would hold so much, or would hold it in this form, so a real film may instead have other defects, clusters or a second phase.", "our tests": "We compared about 680 of our results with about 3 defects for each 100 sites, in PBEsol, with the dilute limit by another method and program, which they needn't match exactly. In hosts with ample carriers, about 530 defects with no spin gave a median of 0.99 times that limit, with four fifths between 0.78 and 1.22 times, and all between 0.3 and 2.5. Another 70 weak scatterers, whose limit is under 5 µΩ·cm, gave 0.8 to 2.3 times, and 34 that were run with spin 0.2 to 1.9. In semimetals and other hosts with few carriers, 46 gave 0.1 to 3.3 times. That leaves out the cases that we call unresolved and ten whose guests lay in another place, and no larger amount was compared. The functionals share these errors, so their spread is no bound on them.", "lab check": "This method narrowly passed its lab check on crystals. r²SCAN (or PBEsol, for three with moments) was off by a factor of 1.32 on average, where our limit for passing is 1.35, against the measured residual resistivities of 21 crystals with 2 to 26% of vacancies or solutes. It gave 0.6 to 1.3 times the measured value, but 3.5 times for one nitride whose perfect crystal is unstable. It put in the right order all ten pairs that differ only in amount, and whose measured values differ by over 20%. None had interstitials or exchanged atoms, and none was of NiAl, TiN, Ru, Mo, Rh or Ir.", "doubts": ["These cells have no spin, though r²SCAN gives their host or guest moments in some of our other runs. So r²SCAN's value may not be for its own lowest state."], "results": {"r²SCAN": {"the residual resistivity, in µΩ·cm": 80.1, "the same from each cell alone, µΩ·cm": [74.9, 82.1, 83.3], "the same from η of 0.2 to 0.6 eV, µΩ·cm": 83.7, "the same for the perfect crystal, which should give zero, µΩ·cm": 2.1, "states at the Fermi level, per eV and atom": 0.77, "the perfect crystal's states there": 0.75, "energy over the perfect crystal, eV per atom": 0.031}, "PBEsol": {"the residual resistivity, in µΩ·cm": 78.9, "the same from each cell alone, µΩ·cm": [74.5, 81.6, 80.6], "the same from η of 0.2 to 0.6 eV, µΩ·cm": 82.5, "the same for the perfect crystal, which should give zero, µΩ·cm": 2.7, "states at the Fermi level, per eV and atom": 0.86, "the perfect crystal's states there": 0.89, "energy over the perfect crystal, eV per atom": 0.025}, "LDA": {"the residual resistivity, in µΩ·cm": 78.7, "the same from each cell alone, µΩ·cm": [74.3, 81.6, 80.1], "the same from η of 0.2 to 0.6 eV, µΩ·cm": 82.2, "the same for the perfect crystal, which should give zero, µΩ·cm": 2.8, "states at the Fermi level, per eV and atom": 0.87, "the perfect crystal's states there": 0.91, "energy over the perfect crystal, eV per atom": 0.026}}, "the methods' range, as % of their mean": 2, "the relaxed cells, in PBEsol": {"density, g/cm³": 3.92, "the perfect crystal's density, g/cm³": 3.94, "swelling over the perfect crystal with as many sites, % by volume (unsure by 0.5 points or more)": 0.3, "the largest principal strain of any cell against the perfect crystal, at equal volumes, % (unsure by up to 2 points)": 1.1, "rms move of the atoms from their sites, Å": 0.04, "shortest and typical distance from an atom of the first element to the nearest of the second, Å": {"Al–Al": [2.75, 2.79], "Al–Ti": [2.7, 2.79], "Ti–Ti": [2.74, 2.79]}}, "the first cell": {"vectors, Å": [[-0.001, 11.224, -8.052], [-14.016, -2.807, -4.028], [-5.601, 8.414, 12.073]], "atoms, Å": [["Al", -16.85, 2.83, 4.03], ["Al", -16.83, 5.6, 4.0], ["Al", -16.81, 5.64, 8.05], ["Al", -16.82, 8.41, 0.0], ["Al", -16.81, 8.41, 4.01], ["Al", -16.83, 11.22, 0.0], ["Al", -16.81, 11.23, 4.0], ["Al", -16.81, 14.03, 0.0], ["Al", -14.01, 0.0, -4.03], ["Al", -14.03, 0.0, -0.03], ["Al", -14.01, 2.81, -4.05], ["Al", -13.99, 2.81, -0.01], ["Al", -14.01, 5.63, -8.07], ["Al", -14.01, 5.6, -4.03], ["Al", -13.99, 5.6, 0.0], ["Al", -14.02, 5.6, 4.01], ["Al", -14.02, 5.61, 8.04], ["Al", -14.03, 8.42, -8.07], ["Al", -13.99, 8.41, -4.0], ["Al", -13.99, 8.4, 0.0], ["Al", -14.01, 8.41, 4.01], ["Al", -14.02, 8.42, 8.04], ["Al", -13.98, 11.2, -3.99], ["Al", -13.98, 11.22, 0.01], ["Al", -14.0, 11.22, 4.0], ["Al", -14.0, 14.04, -0.01], ["Al", -13.98, 14.02, 4.01], ["Al", -11.22, 0.01, -4.03], ["Al", -11.22, 11.23, -8.04], ["Al", -11.2, 2.8, -4.04], ["Al", -11.2, 2.81, 0.01], ["Al", -11.22, 2.8, 4.01], ["Al", -11.21, 5.61, -8.07], ["Al", -11.19, 5.61, -4.04], ["Al", -11.2, 5.61, 0.0], ["Al", -11.19, 5.62, 4.03], ["Al", -11.22, 5.61, 8.04], ["Al", -11.22, 8.42, -8.06], ["Al", -11.2, 8.41, -4.04], ["Al", -11.19, 8.42, 0.01], ["Al", -11.21, 8.44, 4.02], ["Al", -11.22, 8.41, 8.04], ["Al", -11.23, 11.21, -4.05], ["Al", -9.81, 12.63, 2.0], ["Al", -11.19, 11.22, -0.03], ["Al", -11.21, 11.23, 4.05], ["Al", -11.21, 14.02, -0.05], ["Al", -4.21, 7.04, -6.03], ["Al", -11.2, 14.04, 4.02], ["Al", -8.41, 11.23, -8.05], ["Al", -8.41, 2.81, -4.03], ["Al", -8.4, 2.8, 0.01], ["Al", -8.4, 2.81, 4.01], ["Al", -8.4, 5.61, -4.04], ["Al", -8.41, 5.61, 0.0], ["Al", -8.41, 5.61, 4.03], ["Al", -8.42, 16.83, 0.0], ["Al", -8.4, 8.43, -8.05], ["Al", -8.4, 8.41, -4.03], ["Al", -8.42, 8.42, 0.01], ["Al", -8.41, 8.43, 4.02], ["Al", -8.42, 8.41, 8.05], ["Al", -8.39, 11.22, -4.04], ["Al", -8.41, 11.22, -0.03], ["Al", -8.42, 11.23, 4.05], ["Al", -8.41, 11.24, 8.04], ["Al", -8.38, 14.02, -0.04], ["Al", -8.42, 14.03, 4.02], ["Al", -8.42, 16.84, 4.0], ["Al", -4.21, 12.59, -6.05], ["Al", -5.62, -0.01, -0.03], ["Al", -5.62, 2.82, -4.03], ["Al", -5.61, 2.8, -0.02], ["Al", -5.59, 14.01, -3.99], ["Al", -5.61, 5.62, -4.0], ["Al", -5.61, 5.59, 0.02], ["Al", -5.6, 5.59, 4.02], ["Al", -5.6, 16.83, 0.01], ["Al", -5.61, 8.42, -8.08], ["Al", -5.61, 8.42, -4.01], ["Al", -5.61, 8.41, 0.01], ["Al", -5.63, 8.4, 4.01], ["Al", -5.6, 8.43, 8.05], ["Al", -5.6, 11.21, -4.0], ["Al", -5.61, 11.2, 0.01], ["Al", -5.63, 11.24, 4.01], ["Al", -5.61, 11.22, 8.05], ["Al", -5.6, 14.03, 0.0], ["Al", -5.62, 14.02, 4.04], ["Al", -2.82, -0.01, -0.03], ["Al", -2.82, 2.81, -0.04], ["Al", -15.43, 12.62, -6.04], ["Al", -2.81, 14.01, -4.03], ["Al", -2.81, 5.62, -3.99], ["Al", -2.8, 5.6, 0.01], ["Al", -2.81, 5.58, 4.01], ["Al", -2.8, 8.45, -4.01], ["Al", -2.79, 8.42, 0.03], ["Al", -15.4, 9.81, -6.0], ["Al", -2.79, 11.23, -4.0], ["Al", -2.79, 11.21, 0.04], ["Al", -0.02, 0.02, 0.01], ["Ti", -15.42, 4.22, 5.99], ["Ti", -15.41, 7.0, 1.97], ["Ti", -16.82, 5.58, -0.01], ["Ti", -15.42, 7.02, 6.02], ["Ti", -9.83, -1.39, -2.02], ["Ti", -15.41, 9.81, 1.98], ["Ti", -15.4, 9.81, 6.03], ["Ti", -15.39, 12.62, -2.0], ["Ti", -16.77, 11.27, -4.01], ["Ti", -15.38, 12.63, 1.99], ["Ti", -9.8, 4.2, -6.06], ["Ti", -15.4, 15.44, 2.02], ["Ti", -12.61, 1.43, -2.0], ["Ti", -12.64, 1.41, 2.01], ["Ti", -12.59, 4.21, -2.04], ["Ti", -12.58, 4.22, 2.07], ["Ti", -12.63, 4.2, 5.96], ["Ti", -14.07, 13.95, -4.04], ["Ti", -12.58, 7.0, -6.02], ["Ti", -12.57, 6.99, -2.02], ["Ti", -12.59, 7.02, 2.01], ["Ti", -12.61, 7.02, 6.04], ["Ti", -12.64, 7.02, 10.02], ["Ti", -12.65, 9.77, -6.07], ["Ti", -12.6, 9.77, -2.0], ["Ti", -12.61, 9.8, 1.99], ["Ti", -12.63, 9.81, 6.04], ["Ti", -7.0, 1.41, -2.01], ["Ti", -12.57, 12.62, -2.01], ["Ti", -12.53, 12.62, 1.98], ["Ti", -12.61, 12.61, 6.02], ["Ti", -12.61, 15.45, 2.03], ["Ti", -6.94, 7.02, -6.03], ["Ti", -9.81, 1.4, -2.01], ["Ti", -9.79, 12.63, -6.02], ["Ti", -9.81, 4.21, -2.01], ["Ti", -9.8, 4.23, 2.0], ["Ti", -9.8, 15.42, -1.98], ["Ti", -9.78, 7.01, -6.06], ["Ti", -9.79, 7.02, -2.01], ["Ti", -9.8, 7.04, 2.02], ["Ti", -9.81, 7.02, 6.03], ["Ti", -9.83, 18.23, 2.03], ["Ti", -9.83, 9.81, -6.04], ["Ti", -9.81, 9.83, -2.02], ["Ti", -9.81, 9.91, 2.01], ["Ti", -9.82, 9.86, 6.04], ["Ti", -4.22, 1.4, -2.09], ["Ti", -9.78, 12.61, -2.1], ["Ti", -9.82, 12.72, 6.09], ["Ti", -9.82, 15.35, 1.92], ["Ti", -6.92, 12.63, -6.03], ["Ti", -7.03, 4.21, -2.02], ["Ti", -7.02, 4.21, 2.03], ["Ti", -7.0, 4.23, 6.02], ["Ti", -6.99, 7.0, -2.03], ["Ti", -7.03, 7.01, 2.01], ["Ti", -7.02, 7.01, 6.06], ["Ti", -6.99, 7.02, 10.07], ["Ti", -7.06, 9.82, -6.04], ["Ti", -7.02, 9.8, -1.99], ["Ti", -7.01, 9.8, 1.99], ["Ti", -7.01, 9.79, 6.05], ["Ti", -7.03, 9.82, 10.07], ["Ti", -6.99, 12.62, -2.01], ["Ti", -7.09, 12.61, 2.0], ["Ti", -7.01, 12.58, 6.05], ["Ti", -1.38, 4.22, -2.03], ["Ti", -7.02, 15.45, 2.07], ["Ti", -7.06, 15.45, 6.05], ["Ti", -1.37, 9.88, -6.05], ["Ti", -4.23, 4.21, -2.01], ["Ti", -4.2, 4.1, 2.0], ["Ti", -4.18, 15.42, -1.99], ["Ti", -4.21, 7.02, -1.92], ["Ti", -4.21, 6.98, 2.03], ["Ti", -4.24, 7.04, 5.97], ["Ti", -18.24, 15.46, -1.94], ["Ti", -4.24, 9.81, -6.04], ["Ti", -4.22, 9.79, -2.05], ["Ti", -4.2, 9.8, 2.09], ["Ti", -4.21, 9.82, 5.97], ["Ti", -18.22, 7.02, 6.03], ["Ti", -4.14, 12.59, -1.89], ["Ti", -4.19, 12.62, 1.94], ["Ti", -18.22, 9.81, 2.06], ["Ti", -12.61, 1.4, -6.1], ["Ti", -4.2, 15.44, 2.01], ["Ti", -18.24, 12.62, 2.0], ["Ti", -12.59, 7.03, -10.14], ["Ti", -5.63, 16.84, 4.05], ["Ti", -1.51, 1.44, 1.97], ["Ti", -15.4, 1.39, -2.07], ["Ti", -1.41, 7.03, -2.07], ["Ti", -15.4, 4.18, -1.95], ["Ti", -15.42, 4.17, 2.0], ["Ti", -15.39, 7.06, -6.01], ["Ti", -15.4, 7.01, -2.0], ["Ti", -15.4, 9.82, -1.96], ["Ti", -12.64, 9.83, -10.05], ["Ti", -12.62, 4.21, -6.08], ["Ti", -5.62, 14.04, 8.03]]}, "run_times": ["relaxations with the learned potential PET-MAD, and not DFT, 4 runs (204 atoms): 35 to 51 s each on 4 vCPUs (AMD EPYC).", "PBEsol relaxation, in VASP, 4 runs (204 atoms): 666 to 2,183 s each on 32 vCPUs (AMD EPYC, Intel Xeon).", "r²SCAN single point with optical matrix elements, in VASP, 6 runs (204 atoms): 2,502 to 4,322 s each on 32 vCPUs (AMD EPYC, Intel Xeon).", "PBEsol single point with optical matrix elements, in VASP, 6 runs (204 atoms): 1,374 to 2,854 s each on 32 vCPUs (AMD EPYC, Intel Xeon).", "LDA single point with optical matrix elements, in VASP, 6 runs (204 atoms): 1,421 to 3,550 s each on 32 vCPUs (AMD EPYC, Intel Xeon)."]}